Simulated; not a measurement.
{"formula": "PdClF2", "space_group": "P1", "property": "magnetic ground state among collinear orders", "method": {"name": "r²SCAN", "program": "dft", "known_error": "On insulators without a U in our tests, it told rightly whether a magnet has a net moment or is an antiferromagnet in 124 of 135, missed measured ordered moments by 0.4 μB on average, and gave an order to 9 of 22 that really have none. Its competing phases and elements may have used any of our builds. Put on one zero, their energies agreed within 0.13 meV per atom in nine of ten, but about one magnetic run in fifty ended in another state."}, "notes": ["The moments are spins alone, and a site's is that within a sphere whose radius is about 0.4 of its atom's shortest bond.", "A label such as Pd2 counts that element's sites, in the structure's order."], "caution": "Some of these results are doubtful; see the notes after them.", "values": {"magnetic_order": "antiferromagnetic", "kind_of_order_is_decided_in_this_method": true, "net_moment_μB_per_formula_unit": 0.0, "site_moments_μB": {"Pd2": [1.12, -1.12], "Pd1": [0.06, -0.06], "Cl1": [0.1, -0.1], "Cl2": [0.11, -0.11], "F1": [0.06, -0.06], "F4": [0.07, -0.07], "F2": [0.04, -0.04], "F3": [0.06, -0.06]}, "list_of_orders_from_another_structure_or_filling": [{"order": "parallel spins", "energy_meV_per_magnetic_atom": 0}, {"order": "spins opposed in half of the Pd–Pd pairs at 3.84 Å, none at 3.93 Å and half at 5.32 Å", "energy_meV_per_magnetic_atom": 7.0}, {"order": "spins opposed in half of the Pd–Pd pairs at 3.84 Å, all at 3.93 Å and half at 5.32 Å", "energy_meV_per_magnetic_atom": 35}, {"order": "spins opposed in all of the Pd–Pd pairs at 3.84 Å, none at 3.93 Å and all at 5.32 Å", "energy_meV_per_magnetic_atom": 37}]}, "structure": {"cell": {"a": 5.288, "b": 5.351, "c": 5.823, "alpha": 93.37, "beta": 115.13, "gamma": 117.94}, "sites": [["Pd", "1a", 0, 0, 0], ["Pd", "1a", 0.038, 0.5289, 0.5005], ["Cl", "1a", 0.5003, 0.4462, 0.2379], ["Cl", "1a", 0.8041, 0.2353, 0.735], ["F", "1a", 0.147, 0.905, 0.7676], ["F", "1a", 0.1492, 0.7806, 0.2391], ["F", "1a", 0.5356, 0.6351, 0.768], ["F", "1a", 0.8763, 0.1131, 0.2408]], "relaxed_in": "r²SCAN", "starting_structure": "a calculated one from the Alexandria database"}, "ground_state": {"method": "r²SCAN", "program": "dft", "energy_above_hull_meV_per_atom": 47}, "notes_on_the_results": {"notes": ["By their coarse meshes of k-points, the list's energies can be several meV off.", "The runs in the list of orders had another structure, spin state or filling of the orbitals than the ground state, so their energies don't measure the coupling of its spins.", "The crystal's relaxation began in space group Cc with 8 atoms in the primitive cell, and didn't keep that symmetry.", "Spins are parallel out to 5.29 Å, and opposed in all of the Pd2–Pd2 pairs at 5.35 Å and in all at 5.49 Å. The spins form alternating (0 1 −1) layers, 4.0 Å apart.", "This is the lowest state found from 11 collinear starts. The list's distances and energies, per magnetic atom, are from rougher runs with fewer k-points, on the structure to which parallel spins first relaxed. The order that ends lowest has half at 5.32 Å opposed. With the two compared states relaxed and with the full k-points, this state lies 6.3 meV per magnetic atom below parallel spins. The list leaves out further states, from +38 up. The atoms that count as magnetic here are half of the Pd.", "Parallel spins gain 82 meV per magnetic atom by a distortion that changes the crystal's symmetry, to which an opposed order led, and the comparison allows for that.", "Without a U, the gap in r²SCAN of a compound with moments on an open d shell can be several times too narrow."]}}